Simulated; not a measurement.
{"formula": "Sc2Te3", "space_group": "P-1", "property": "band gap under pressure", "method": {"name": "r²SCAN+rVV10, from cells of slightly less and more volume with the shape and atoms relaxed, at 0 K", "program": "dft", "known_error": "In our tests of r²SCAN on nine mostly stiff crystals without moments, the gap's dE/d ln V was on average 1.0 eV from the measured one and its dE/dP 7 meV per GPa, though a soft crystal's error per GPa can be many times that."}, "notes": ["The remaining notes are on the crystal's structure and ground state.", "With spin–orbit coupling a gap in r²SCAN+rVV10 is usually too narrow, so it needn't be nearer the real one than the gap without."], "caution": "Some of these results are doubtful; see the notes after them.", "values": {"gap_slope_with_pressure_meV_per_GPa": -90.7, "gap_slope_with_log_volume_eV": 3.84, "least_direct_gap_slope_with_log_volume_eV": 2.48, "hydrostatic_bulk_modulus_GPa": 42.3}, "structure": {"cell": {"a": 7.132, "b": 7.134, "c": 13.719, "alpha": 94.88, "beta": 95.01, "gamma": 120.01}, "sites": [["Sc", "1a", 0, 0, 0], ["Sc", "1h", 0.5, 0.5, 0.5], ["Sc", "2i", 0.0821, 0.7492, 0.2458], ["Sc", "2i", 0.1693, 0.8359, 0.508], ["Sc", "2i", 0.3284, 0.6641, 0], ["Te", "2i", 0.042, 0.3739, 0.1272], ["Te", "2i", 0.1299, 0.1224, 0.3744], ["Te", "2i", 0.206, 0.5338, 0.6255], ["Te", "2i", 0.2926, 0.2917, 0.8751], ["Te", "2i", 0.3761, 0.0423, 0.1249], ["Te", "2i", 0.4507, 0.7869, 0.3745]], "relaxed_in": "r²SCAN+rVV10", "starting_structure": "a calculated one from the Materials Project"}, "ground_state": {"method": "r²SCAN+rVV10", "program": "dft", "energy_above_hull_meV_per_atom": 0, "band_gap_eV": 0.38, "band_gap_with_spin_orbit_eV": 0.08, "magnetic_order": "none"}, "notes_on_the_results": {"notes": ["With 1% less and more volume (steps of 0.01 in ln V), and the shape and atoms relaxed, the pressure changes by +0.44 and −0.41 GPa, which is a bulk modulus of 42.3 GPa. Each 1% of volume changes a by 0.32%, b by 0.33% and c by 0.35%, and the angles too.", "The r²SCAN+rVV10 gap changes by −39 meV when squeezed and by +38 meV when stretched, so dE/d ln V is 3.84 eV and dE/dP is −90.7 meV per GPa.", "The least direct gap changes by −25 meV when squeezed and by +25 meV when stretched, so its dE/d ln V is 2.48 eV and its dE/dP is −58.7 meV per GPa.", "Spin–orbit coupling more than halves the gap in r²SCAN+rVV10, so these values, which leave it out, may be far off.", "The remaining notes are on the crystal's structure and ground state.", "The ground state's band edges weren't searched for again with spin–orbit coupling, so its gap with that may be too wide.", "In r²SCAN+rVV10, a gap as narrow as this crystal's is often half the real one, or less."]}, "run_times": {"this_property": ["r²SCAN+rVV10 relaxation in a fixed cell, 9 runs (20 atoms, 96 k-points): from 30 s (1 step) to 83 s (3 steps) on 16 vCPUs (AMD EPYC), summing to 9.0 min.", "r²SCAN+rVV10 single point with band energies, 3 runs (20 atoms, 60 k-points, bands at 36 k-points): 19 to 27 s each on 16 vCPUs (AMD EPYC), summing to 68 s.", "Together these used 2.7 vCPU-hours."]}}